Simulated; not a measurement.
{"formula": "BaMg2Si", "space_group": "P4/nmm", "property": "relaxed structure and formation energy", "method": {"name": "r²SCAN", "program": "dft", "known_error": "On alloys and other crystals with few anions or none in our tests, it missed measured formation enthalpies by 0.05 eV per atom and volumes by 1.5% on average. Its competing phases and elements may have used any of our builds. Put on one zero, their energies agreed within 0.13 meV per atom in nine of ten, but about one magnetic run in fifty ended in another state."}, "notes": ["A learned potential took the relaxation's first steps, and DFT finished it. No distortion of lower symmetry was looked for, except any that an order of spins or orbitals brings, so the crystal may be unstable against one.", "The hull is built from a list of measured and predicted phases of these elements, in the same method. Most of those were relaxed by a learned potential and then loosely by DFT, which in a few left the potential's cell as it was.", "The states at the Fermi level are averaged over about 0.1 eV.", "A label such as Mg1 counts that element's sites, in the structure's order.", "The formation energy is relative to bcc Ba, hcp Mg and diamond Si.", "Our list of phases has no other structure of this formula, so none was compared."], "structure": {"origin_choice": 2, "cell": {"a": 4.597, "c": 10.674}, "sites": [["Ba", "2c", 0.25, 0.25, 0.253], ["Mg", "2a", 0.75, 0.25, 0], ["Mg", "2c", 0.25, 0.25, 0.5793], ["Si", "2c", 0.25, 0.25, 0.8514]], "relaxed_in": "r²SCAN", "before_relaxation": {"source": "a calculated one from the Alexandria database", "space_group": "P4/nmm", "origin_choice": 2, "cell": {"a": 4.602, "c": 10.742}, "sites": [["Ba", "2c", 0.25, 0.25, 0.2529], ["Mg", "2a", 0.75, 0.25, 0], ["Mg", "2c", 0.25, 0.25, 0.5782], ["Si", "2c", 0.25, 0.25, 0.8505]]}}, "values": {"formation_energy_eV_per_atom": -0.273, "energy_above_hull_meV_per_atom": 84, "cohesive_energy_eV_per_atom": 2.8, "band_gap_eV": 0.0, "states_at_fermi_level_per_eV_per_atom": 0.22, "unenhanced_sommerfeld_coefficient_mJ_per_K2_per_mol_of_atoms": 0.53, "density_g_per_cm3": 3.15, "volume_Å3_per_atom": 28.2, "magnetic_order": "none", "dimensions_of_bonding": 3, "is_polar": false, "nearest_neighbours_Å": {"Mg–Si": 2.79, "Ba–Si": 3.44}, "neighbours": {"Ba": "4 Si at 3.44 Å and 9 Mg (1 at 3.48, 4 at 3.55 and 4 at 3.71 Å)", "Mg1": "4 Si at 2.79 Å, 4 Mg at 3.25 Å and 4 Ba at 3.55 Å", "Mg2": "1 Si at 2.90 Å, 5 Ba (1 at 3.48 and 4 at 3.71 Å) and 4 Mg at 3.67 Å", "Si": "5 Mg (4 at 2.79 and 1 at 2.90 Å) and 4 Ba at 3.44 Å"}, "lowest_mixture_of_other_formulas": [{"formula": "BaMgSi", "space_group": "P4/nmm", "share_of_atoms": 0.75, "formation_energy_eV_per_atom": -0.477, "structure_is_from": "the Materials Project"}, {"formula": "Mg", "share_of_atoms": 0.25}], "energy_above_that_mixture_meV_per_atom": 84}, "notes_on_the_results": {"notes": ["No moments survive from a start with parallel spins.", "Its electrons could fill whole bands, but these overlap the next by at least 1.19 eV."]}, "run_times": {"relaxation_and_ground_state": ["The learned potential PET-MAD, first guess at the structure, which DFT may not use (8 atoms): 10 s on 4 vCPUs (AMD EPYC).", "r²SCAN single point, 4 runs (8 atoms): from 8 s (144 k-points, light settings) to 14 s (75 k-points, spin-polarised) on 4 vCPUs, summing to 46 s.", "r²SCAN relaxation (8 atoms, 192 k-points, 4 steps): 19 s on 4 vCPUs (AMD EPYC).", "r²SCAN single point with band energies (8 atoms, 196 k-points, bands at 121 k-points): 7 s on 16 vCPUs (AMD EPYC).", "Together these used 6.9 vCPU-minutes."]}}